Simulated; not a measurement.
{"material": "amorphous Ge₄₄Si₂₃Te₂₀Se₁₃", "nominal_atomic_percent": {"Ge": 44.0, "Se": 13.0, "Si": 23.0, "Te": 20.0}, "how_its_cells_were_made": "A learned potential (a NEP) cooled 6 melts of about 100 atoms (starting temperature 1200 K) at 0.7 K/ps, under 0.3 GPa, and another, PET-MAD, annealed them. VASP, in r²SCAN+rVV10 without spin, then relaxed each glass's atoms and volume at 0 K. The melts were cooled under a load, which was chosen to bring six trial glasses near their measured densities. So fast a quench leaves more disorder than a real glass has, and the composition may really crystallise or unmix.", "cell": "Number 3 of 6. One cell's values scatter about the glass's.", "atoms_in_the_cell": {"Ge": 44, "Se": 13, "Si": 23, "Te": 20}, "structure": {"method": "A learned potential's quench, last relaxed in r²SCAN+rVV10 by our DFT code.", "cubic_cell_side_angstrom": 13.918, "positions_angstrom": {"Ge": [[2.57, 10.8, 1.44], [10.03, 5.85, 7.34], [5.15, 12.81, 13.5], [3.11, 9.61, 10.48], [5.44, 6.99, 6.09], [2.03, 0.15, 6.76], [2.04, 3.73, 9.08], [3.7, 0.78, 2.96], [12.13, 3.89, 2.78], [8.29, 12.43, 2.89], [3.81, 7.79, 4.49], [0.01, 13.72, 5.4], [1.91, 11.75, 13.14], [9.56, 11.33, 10.29], [10.03, 1.43, 0.91], [3.95, 11.51, 11.77], [6.49, 9.76, 8.46], [4.12, 0.45, 5.46], [3.69, 8.72, 0.57], [13.68, 3.56, 4.77], [4.37, 12.42, 1.93], [1.15, 4.6, 11.2], [10.03, 8.37, 7.52], [4.88, 1.17, 10.63], [1.26, 8.56, 11.63], [5.76, 12.71, 6.13], [2.93, 5.31, 12.73], [4.35, 2.88, 8.91], [10.73, 5.94, 3.19], [7.34, 1.37, 11.1], [4.93, 7.57, 2.34], [8.8, 8.57, 5.4], [5.73, 9.59, 13.16], [11.67, 4.4, 8.68], [7.42, 13.44, 12.83], [7.92, 0.26, 1.19], [12.65, 2.77, 6.91], [10.54, 11.41, 1.95], [8.03, 5.15, 8.89], [11.78, 10.12, 7.22], [4.29, 6.54, 8.14], [0.8, 1.96, 7.98], [10.33, 9.55, 3.71], [9.02, 6.12, 5.04]], "Se": [[6.96, 3.27, 6.05], [10.86, 1.85, 3.1], [11.08, 11.45, 5.17], [0.07, 9.97, 6.23], [0.24, 7.27, 1.06], [10.33, 7.15, 1.05], [11.88, 6.98, 11.66], [1.92, 10.58, 8.65], [1.63, 6.93, 4.08], [3.27, 10.1, 4.84], [11.87, 0.58, 6.36], [3.07, 4.06, 0.87], [9.67, 10.24, 13.85]], "Si": [[9.44, 12.11, 12.61], [12.27, 6.5, 13.9], [4.79, 2.64, 0.3], [4.29, 12.94, 9.85], [6.62, 9.06, 6.17], [2.21, 12.85, 8.81], [3.97, 0.91, 12.87], [2.02, 5.69, 7.71], [5.91, 7.63, 11.63], [6.23, 11.2, 2.79], [13.39, 11.5, 4.64], [6.77, 5.32, 4.97], [1.61, 5.09, 5.45], [6.01, 12.12, 8.47], [4.9, 8.36, 9.61], [5.11, 5.43, 11.6], [5.55, 4.88, 9.34], [8.66, 9.25, 9.34], [12.29, 4.2, 0.31], [2.03, 7.4, 13.52], [0.06, 6.73, 10.7], [5.49, 10.68, 4.93], [4.75, 2.53, 6.49]], "Te": [[8.11, 13.55, 5.29], [13.66, 10.52, 12.38], [0.48, 0.35, 10.01], [11.36, 13.73, 13.1], [3.68, 3.96, 4.68], [7.05, 9.02, 1.81], [9.45, 3.09, 9.56], [13.83, 11.06, 2.2], [8.19, 13.3, 9.1], [8.38, 7.23, 10.93], [11.93, 11.68, 9.25], [6.46, 5.44, 2.43], [6.23, 1.93, 2.34], [6.58, 3.87, 12.91], [13.87, 7.09, 8.19], [13.28, 3.01, 12.24], [0.69, 1.43, 3.46], [1.61, 0.35, 13.72], [12.22, 7.77, 4.28], [9.86, 3.78, 13.82]]}}, "density": {"method": "The volume that VASP's r²SCAN+rVV10 gave after the learned potential's quench.", "known_error": "It was about 4% under the measured density in 32 chalcogenide glasses and films.", "g_per_cm3": 4.57}, "thermal_conductivity": {"method": "Calculated by the harmonic theory of Allen and Feldman, in r²SCAN+rVV10 without spin, by our plane-wave PAW DFT code. That relaxed the cell's atoms again at its volume, to 0.003 eV/Å, and found its force constants by perturbation theory, at 300 eV and Γ. They were interpolated to 4×4×4 wavevectors, with the long-ranged forces of the Born charges. A mode's diffusivity sums its couplings to the others by the heat flux, and we gave that sum's delta function a Gaussian's standard deviation of 0.52 meV, which is four spacings of the lower half of the modes. The modes have Bose–Einstein statistics, and the structure is frozen at every temperature. Anharmonicity, the long free paths of sound waves, any electrons' heat and a film's interfaces are left out.", "known_error": "It usually reads low, and it failed its check on changes. For about 35 chalcogenide glasses and films at room temperature, it gave a median of about 0.75 of the measured value, and 0.6 to 1.15 for eight in ten. Most bulk selenides read about 0.7, as did Ge₂Sb₂Te₅, the best-measured film, while one laboratory's films and two Te-rich glasses mostly read high. It followed the changes among bulk Ge–Ga–Se glasses, but among like tellurides it did worse than assuming none. Other temperatures are unchecked, and many such glasses soften or crystallise below 600 K.", "at_300_k_w_per_m_k": 0.207, "along_x_y_and_z_at_300_k_w_per_m_k": [0.187, 0.219, 0.216], "by_temperature_w_per_m_k": {"100 K": 0.181, "150 K": 0.196, "200 K": 0.202, "250 K": 0.206, "300 K": 0.207, "400 K": 0.209, "500 K": 0.21, "600 K": 0.211}}, "dielectric_response": {"method": "Perturbation theory in r²SCAN+rVV10 by our DFT code, on one shifted k-point, with the ions' part from the harmonic modes at Γ. One soft mode can dominate that part in a cell.", "known_error": "These weren't checked against measurements, and defect levels in a quenched cell's gap can inflate them. In 99 chalcogenide cells the electronic constant was a median 6% above that of a method in VASP, and the static one 9%. In this cell, the program warned that the k-points may be too few for this response.", "electronic_dielectric_constant": 13.6, "static_dielectric_constant": 16.7, "mean_born_charges_e": {"Ge": 0.69, "Se": -1.7, "Si": 0.89, "Te": -1.44}}, "run_times": ["r²SCAN+rVV10 relaxation, perturbation theory with a field and Allen–Feldman sums in our DFT code (100 atoms): 840 s on 16 vCPUs (AMD EPYC)."]}